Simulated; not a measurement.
{"material": "amorphous SiO₂/largely crystalline HfO₂ with an oxide layer of 50% Ge and 50% Ra", "family": "dipole layers between amorphous silica and largely crystalline hafnia", "design": {"dopant": "Ra", "codopant": "Ge", "share": 50}, "added_cations_1e14_per_cm2": {"Ge": 3.63, "Ra": 3.63}, "method": "Learned potentials made this structure. NEP89 quenched the two films, and PET-MAD relaxed them, and then, with every mass set to 25 u, melted the middle of the stack at 5000 K, held it at 3200 K for 4.5 ps, cooled it to 1400 K in 9 ps and then to 100 K, and relaxed it. r²SCAN at 500 eV (PAW, Γ point, dipole correction) then relaxed it for up to 12 steps, towards 0.12 eV/Å. Atoms tagged 0 stayed where the potentials put them, and those tagged 2 moved as one body. The undoped stacks' and crystalline oxides' values were calculated beforehand in the DFT code, with the same PAW files. A threshold shift is the vacuum step of a blank, which is the same stack with a layer of HfO₂, less this stack's.", "check_against_measurements": "This method missed its check: for six elements, differences between mean shifts were 0.32 V off, where 0.25 was allowed and predicting no change gives 0.44. That supports a large change's direction, and not its size. The other quantities are unchecked. No measured shift was compared for Ge. No measured shift was compared for Ra.", "limits": "There is no silicon channel, gate metal or fixed charge, and the layer was put at the interface by hand. The potentials have no explicit long-range electrostatics. PET-MAD's energies favour large dipoles more than r²SCAN's do, so it probably exaggerates differences between layers. The slab's free faces can set its gap. The melt's height is fixed by an assumed volume for each oxide, which the added thickness mostly repeats.", "note": "This is one small glass. Its step scatters from glass to glass by 0.6 to 1.2 V, depending on the layer, so only the mean of many is a prediction. A state's shares are as the DFT code divides it among the atoms, and another division would give other shares.", "zero_of_the_shifts": "The blank only adds HfO₂ to HfO₂, which should shift nothing, yet its vacuum step lies 0.26 ± 0.05 V from that of the stack with no layer, for an unknown cause. So the zero of these shifts is unsure by about that much, and those from the blank were mostly more negative than the measured ones.", "threshold_shift_of_all_cells_V": {"mean": -0.895, "standard_error": 0.082, "cells": 118, "mean_from_the_stack_with_no_layer": -0.644}, "r2SCAN": {"vacuum_step_hafnia_less_silica_eV": 0.34, "slab_gap_eV": 3.399, "highest_filled_state_shares": {"O": 0.95, "Si": 0.0, "Hf": 0.05, "Ge": 0.0, "Ra": 0.0}, "lowest_empty_state_shares": {"O": 0.65, "Si": 0.1, "Hf": 0.03, "Ge": 0.14, "Ra": 0.08}, "threshold_shift_V": -2.267, "largest_force_left_eV_per_angstrom": 0.098, "dopants": {"Ge": {"effective_coordination_number": 3.92, "oxygen_bond_angstrom": 1.764, "share_of_its_oxygens_on_Si": 0.21, "share_of_its_oxygens_on_Hf": 0.43}, "Ra": {"effective_coordination_number": 4.49, "oxygen_bond_angstrom": 2.731, "share_of_its_oxygens_on_Si": 0.12, "share_of_its_oxygens_on_Hf": 0.75}}, "Si_O_Si_bridges": 46, "oxygens_on_one_Si": 4, "O_O_bonds": 0}, "structure_from_the_learned_potentials": {"cell_angstrom": [10.5, 10.5, 30.0], "elements": "O O O O Si O O Si Si Si O O Si O O O O Si Si O O O O O Si Si O Si O O O O O Si Si Si O Si Si Si Si O O O O O O Si O O O O O O O O O O Si Si Si O O Si O O Si O O O Si O O O O O Hf O O Hf O O O O Hf O O O O O O O Hf O Hf O Hf O O Hf O O Hf Hf Hf Hf O Hf Hf O O Hf O O Hf O O O O O O Hf Hf O Hf O O O O O Hf Hf Hf O O Hf O Hf O O Hf O O O O O O Ge O Ge O O Ge O Ra Ra O O Ra Ra O Ge O O", "tags": "10110100000110001001000101100101011111111000110110010101111011101001000121111222212212211111221112221112111221121212212121112112121222221221122211111111111111111111", "positions_angstrom": [[1.062, 5.965, 13.155], [8.428, 9.501, 7.534], [1.158, 2.365, 9.802], [1.905, 5.968, 10.785], [6.46, 1.243, 6.058], [6.399, 5.014, 12.055], [7.334, 5.438, 5.775], [0.918, 10.482, 6.572], [5.293, 10.36, 8.302], [8.407, 6.592, 6.233], [3.147, 2.494, 6.141], [1.975, 8.304, 12.25], [7.197, 7.947, 11.239], [2.041, 4.934, 6.111], [6.105, 4.55, 8.024], [6.341, 0.931, 7.65], [5.254, 0.092, 9.91], [0.314, 2.493, 8.385], [7.405, 8.448, 8.23], [0.601, 8.102, 9.905], [0.814, 1.424, 7.294], [8.409, 8.034, 5.403], [5.873, 8.886, 7.841], [4.629, 5.236, 10.197], [0.693, 5.272, 6.979], [4.443, 0.762, 13.256], [5.244, 1.64, 12.144], [3.574, 0.929, 6.186], [9.287, 2.164, 8.778], [5.097, 2.709, 9.761], [3.861, 0.274, 7.662], [2.276, 10.153, 10.16], [2.281, 0.068, 5.674], [1.695, 9.075, 9.131], [2.213, 6.659, 12.224], [0.223, 4.556, 13.12], [9.131, 4.683, 12.713], [1.633, 6.878, 9.514], [8.575, 2.464, 10.199], [7.976, 5.109, 11.623], [2.251, 9.885, 11.763], [7.872, 6.982, 7.725], [10.147, 10.115, 5.623], [5.003, 0.852, 5.388], [7.288, 8.938, 12.55], [2.848, 7.897, 9.045], [0.218, 3.897, 7.643], [5.695, 1.492, 10.596], [1.296, 0.71, 12.107], [9.927, 5.966, 6.208], [1.153, 6.205, 8.206], [5.672, 7.392, 11.234], [7.592, 0.254, 5.397], [3.752, 6.129, 12.531], [3.555, 4.084, 8.151], [8.228, 4.047, 10.402], [3.682, 10.092, 12.451], [7.66, 3.067, 16.194], [0.745, 2.077, 11.358], [6.264, 4.364, 6.393], [5.098, 5.919, 11.572], [7.304, 1.562, 10.558], [8.383, 6.149, 18.923], [4.898, 4.13, 9.065], [9.61, 1.95, 11.376], [6.743, 2.852, 5.943], [3.355, 4.049, 6.526], [1.011, 3.429, 12.229], [0.94, 9.397, 7.776], [4.732, 4.597, 5.837], [8.635, 9.6, 5.925], [7.545, 8.658, 9.842], [4.654, 9.576, 22.797], [3.104, 6.035, 18.795], [3.634, 9.44, 18.882], [8.833, 2.816, 18.994], [4.651, 6.173, 15.432], [7.423, 0.83, 24.556], [2.125, 9.574, 22.591], [0.883, 2.576, 24.179], [7.422, 7.832, 24.568], [0.276, 6.404, 19.875], [7.422, 4.325, 24.563], [4.979, 4.33, 24.605], [2.21, 2.439, 20.449], [4.979, 7.824, 24.608], [4.658, 2.578, 22.792], [8.597, 7.855, 20.933], [0.228, 4.66, 17.517], [5.578, 5.908, 19.517], [3.404, 4.328, 20.919], [8.668, 9.656, 18.988], [6.128, 2.577, 24.185], [9.901, 9.576, 22.8], [4.431, 4.315, 18.967], [0.879, 4.005, 20.313], [7.475, 2.43, 20.421], [4.981, 0.829, 24.608], [7.374, 6.085, 22.608], [6.126, 9.576, 24.189], [0.911, 8.856, 19.005], [3.089, 7.75, 20.852], [1.43, 4.236, 16.099], [0.878, 6.077, 24.181], [9.737, 4.594, 19.287], [2.282, 9.701, 20.338], [3.408, 0.814, 20.994], [3.54, 7.826, 23.076], [6.122, 6.077, 24.189], [9.269, 7.855, 17.059], [8.338, 4.444, 20.952], [8.787, 7.828, 23.09], [2.762, 10.238, 16.011], [7.372, 9.578, 22.604], [7.194, 6.316, 20.549], [4.657, 6.078, 22.789], [10.235, 4.33, 24.61], [8.559, 0.8, 21.069], [2.176, 7.83, 24.555], [6.013, 8.107, 20.552], [9.903, 6.08, 22.796], [2.069, 5.914, 20.5], [7.316, 9.709, 20.441], [6.362, 0.757, 19.739], [3.543, 4.328, 23.073], [5.928, 3.29, 19.589], [3.185, 2.736, 18.738], [2.129, 2.579, 22.591], [5.156, 7.681, 14.176], [2.176, 4.324, 24.548], [4.655, 7.668, 18.95], [3.545, 0.827, 23.074], [8.791, 4.329, 23.088], [10.236, 0.828, 24.608], [9.905, 2.58, 22.796], [0.881, 9.574, 24.181], [1.098, 0.881, 19.918], [8.793, 0.828, 23.085], [2.176, 0.824, 24.544], [5.102, 4.524, 17.033], [9.638, 7.918, 19.097], [2.127, 6.083, 22.595], [10.234, 7.825, 24.612], [7.378, 2.582, 22.602], [0.139, 3.997, 14.621], [4.319, 7.424, 16.924], [2.073, 2.425, 16.294], [2.026, 1.051, 15.185], [0.334, 0.817, 14.876], [6.627, 4.401, 16.077], [6.937, 6.252, 16.149], [6.462, 8.416, 18.029], [6.316, 8.922, 14.064], [3.365, 1.623, 14.078], [8.49, 1.73, 14.12], [1.733, 8.031, 16.539], [2.717, 5.614, 15.49], [7.422, 9.01, 15.416], [10.106, 0.933, 17.848], [4.878, 0.823, 17.556], [5.744, 4.638, 14.589], [7.532, 7.815, 16.791], [8.229, 6.676, 11.324], [5.625, 0.077, 14.17]]}, "structure_after_r2SCAN": {"cell_angstrom": [10.5, 10.5, 30.0], "elements": "O O O O Si O O Si Si Si O O Si O O O O Si Si O O O O O Si Si O Si O O O O O Si Si Si O Si Si Si Si O O O O O O Si O O O O O O O O O O Si Si Si O O Si O O Si O O O Si O O O O O Hf O O Hf O O O O Hf O O O O O O O Hf O Hf O Hf O O Hf O O Hf Hf Hf Hf O Hf Hf O O Hf O O Hf O O O O O O Hf Hf O Hf O O O O O Hf Hf Hf O O Hf O Hf O O Hf O O O O O O Ge O Ge O O Ge O Ra Ra O O Ra Ra O Ge O O", "tags": "10110100000110001001000101100101011111111000110110010101111011101001000121111222212212211111221112221112111221121212212121112112121222221221122211111111111111111111", "positions_angstrom": [[1.256, 5.959, 13.117], [8.428, 9.501, 7.534], [1.165, 2.374, 9.799], [2.09, 6.002, 10.738], [6.46, 1.243, 6.058], [6.534, 5.027, 12.132], [7.334, 5.438, 5.775], [0.918, 10.482, 6.572], [5.293, 10.36, 8.302], [8.407, 6.592, 6.233], [3.147, 2.494, 6.141], [2.135, 8.317, 12.204], [7.381, 7.916, 11.237], [2.041, 4.934, 6.111], [6.105, 4.55, 8.024], [6.341, 0.931, 7.65], [5.267, 0.091, 9.898], [0.314, 2.493, 8.385], [7.405, 8.448, 8.23], [0.695, 8.105, 9.907], [0.814, 1.424, 7.294], [8.409, 8.034, 5.403], [5.873, 8.886, 7.841], [4.762, 5.226, 10.22], [0.693, 5.272, 6.979], [4.708, 0.738, 13.293], [5.347, 1.649, 12.108], [3.574, 0.929, 6.186], [9.287, 2.164, 8.778], [5.09, 2.688, 9.718], [3.861, 0.274, 7.662], [2.385, 10.146, 10.158], [2.281, 0.068, 5.674], [1.754, 9.098, 9.125], [2.387, 6.681, 12.198], [0.388, 4.573, 13.198], [9.292, 4.712, 12.816], [1.72, 6.89, 9.482], [8.64, 2.421, 10.25], [8.124, 5.088, 11.722], [2.404, 9.91, 11.785], [7.872, 6.982, 7.725], [10.147, 10.115, 5.623], [5.003, 0.852, 5.388], [7.583, 8.89, 12.518], [2.892, 7.918, 8.932], [0.218, 3.897, 7.643], [5.744, 1.496, 10.568], [1.406, 0.714, 12.104], [9.927, 5.966, 6.208], [1.153, 6.205, 8.206], [5.848, 7.382, 11.231], [7.592, 0.254, 5.397], [3.917, 6.177, 12.515], [3.555, 4.084, 8.151], [8.351, 4.0, 10.517], [3.809, 10.126, 12.518], [8.218, 3.227, 16.408], [0.797, 2.06, 11.376], [6.264, 4.364, 6.393], [5.26, 5.925, 11.593], [7.34, 1.538, 10.451], [9.146, 6.693, 19.291], [4.898, 4.13, 9.065], [9.67, 1.864, 11.407], [6.743, 2.852, 5.943], [3.355, 4.049, 6.526], [1.063, 3.395, 12.266], [0.94, 9.397, 7.776], [4.732, 4.597, 5.837], [8.635, 9.6, 5.925], [7.631, 8.638, 9.819], [5.41, 10.164, 23.192], [3.924, 6.667, 19.215], [4.396, 9.859, 19.224], [9.526, 3.399, 19.345], [5.161, 6.309, 15.724], [8.179, 1.418, 24.951], [2.881, 10.163, 22.985], [1.639, 3.165, 24.574], [8.178, 8.421, 24.963], [1.128, 6.96, 19.932], [8.178, 4.914, 24.958], [5.735, 4.919, 25.0], [2.962, 3.021, 20.841], [5.735, 8.413, 25.002], [5.414, 3.167, 23.186], [9.4, 8.41, 21.302], [0.878, 4.965, 17.756], [6.421, 6.478, 19.776], [4.155, 4.95, 21.299], [9.281, 10.17, 19.28], [6.884, 3.165, 24.58], [10.657, 10.164, 23.194], [5.177, 4.906, 19.365], [1.616, 4.602, 20.715], [8.228, 3.023, 20.81], [5.737, 1.417, 25.002], [8.13, 6.674, 23.002], [6.882, 10.164, 24.583], [1.552, 9.514, 19.443], [3.722, 8.354, 21.336], [1.823, 4.557, 16.156], [1.634, 6.665, 24.576], [10.513, 5.136, 19.616], [3.058, 10.256, 20.695], [4.171, 1.387, 21.369], [4.296, 8.415, 23.471], [6.878, 6.666, 24.583], [9.973, 8.342, 17.3], [9.145, 5.037, 21.333], [9.543, 8.417, 23.485], [3.481, 10.685, 16.544], [8.128, 10.166, 22.998], [7.979, 6.876, 20.914], [5.413, 6.667, 23.183], [10.991, 4.919, 25.005], [9.352, 1.4, 21.448], [2.932, 8.418, 24.949], [6.856, 8.704, 20.711], [10.659, 6.669, 23.19], [2.822, 6.533, 20.878], [8.103, 10.338, 20.848], [7.13, 1.356, 20.136], [4.299, 4.916, 23.468], [6.612, 3.901, 20.147], [3.896, 3.356, 19.108], [2.885, 3.168, 22.985], [5.638, 7.666, 14.29], [2.932, 4.912, 24.942], [5.568, 8.202, 19.068], [4.301, 1.415, 23.469], [9.547, 4.917, 23.483], [10.992, 1.417, 25.003], [10.661, 3.169, 23.191], [1.637, 10.163, 24.575], [1.882, 1.483, 20.311], [9.549, 1.416, 23.48], [2.932, 1.413, 24.939], [5.85, 4.874, 17.378], [10.318, 8.484, 19.398], [2.883, 6.672, 22.99], [10.99, 8.413, 25.007], [8.134, 3.171, 22.996], [0.46, 4.111, 14.73], [5.054, 7.656, 17.115], [2.656, 2.851, 16.42], [2.647, 1.297, 15.551], [0.976, 0.938, 15.282], [7.326, 4.68, 16.321], [7.839, 6.451, 16.34], [7.194, 8.821, 17.983], [6.759, 8.94, 14.11], [3.75, 1.664, 14.177], [9.13, 1.578, 14.542], [2.483, 8.378, 17.142], [3.195, 5.902, 15.7], [8.039, 9.111, 15.308], [10.868, 1.457, 18.276], [5.512, 1.509, 18.002], [6.341, 4.86, 14.887], [8.29, 8.099, 16.848], [8.383, 6.621, 11.282], [5.957, 0.042, 14.089]]}, "run_times": ["melt and quench of 2 cells with the learned potential PET-MAD, 64 runs (164 atoms): 2,034 to 4,594 s each on 4 vCPUs (AMD EPYC, Intel Xeon).", "r²SCAN relaxation, 128 runs (164 atoms): 271 to 3,019 s each on 16 vCPUs (AMD EPYC, Intel Xeon).", "HSE06 single point, 4 runs (164 atoms): 438 to 837 s each on 16 vCPUs (AMD EPYC, Intel Xeon)."]}